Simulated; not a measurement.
{"formula": "Na2CeMgSe4", "space_group": "P2/m", "property": "Bader charges", "method": {"name": "r²SCAN+rVV10, with Bader's analysis of the density", "program": "our DFT code", "known_error": "In our tests on over 100 crystals, our DFT code's and VASP's mean charges of an element differed by 0.01 e in the median, and by about 0.3 e at most, in perchlorates, where our DFT code's match a calculation with all the electrons."}, "notes": ["Sites are numbered by element in the order of the structure's list, and are given only where an element's atoms differ by 0.05 e or more.", "A Bader charge is not an oxidation state: in a salt it's usually smaller, and in an alloy it also counts how the atoms share the space.", "Our own script averages the atoms' charges, and gives any maximum of the density on a bond between two like atoms of a non-metal or metalloid to those atoms.", "The remaining notes are on the crystal's structure and ground state.", "r²SCAN leaves the 4f electron of trivalent Ce at the Fermi level, which can make an insulator a metal. A partly filled 4f shell has several states in r²SCAN, and a calculation can end in one that is up to 0.1 eV per atom above the lowest."], "caution": "The crystal's structure or ground state is in some doubt; see the notes after the results.", "values": {"mean_charges_e": {"Na": 0.86, "Ce": 1.86, "Mg": 1.69, "Se": -1.31}, "charges_of_unlike_sites_e": {"Se1": -1.26, "Se2": -1.36}, "mean_basin_volumes_Å3": {"Na": 9.5, "Ce": 19.1, "Mg": 6.4, "Se": 37.8}}, "structure": {"cell": {"a": 6.927, "b": 4.12, "c": 7.241, "beta": 108.98}, "sites": [["Na", "1a", 0, 0, 0], ["Na", "1e", 0.5, 0.5, 0], ["Ce", "1f", 0, 0.5, 0.5], ["Mg", "1g", 0.5, 0, 0.5], ["Se", "2m", 0.2494, 0, 0.7334], ["Se", "2n", 0.2643, 0.5, 0.277]], "relaxed_in": "r²SCAN+rVV10", "starting_structure": "a calculated one from the Alexandria database"}, "ground_state": {"method": "r²SCAN+rVV10", "program": "our DFT code", "energy_above_hull_meV_per_atom": 16, "magnetic_order": "none"}, "notes_on_the_results": {"notes": ["The remaining notes are on the crystal's structure and ground state.", "At its size, the gap in r²SCAN+rVV10 is typically 20 to 40% too narrow, by our tests, and can be under half the real one.", "Its Ce comes out tetravalent, with no moment, which is doubtful in a compound without N, O, F or Cl: in our tests Ce was trivalent in all 30 such compounds that had a gap and a measured structure, though most of their formulas ask for that. So the real crystal, if it exists, may have moments on Ce, and then a narrower gap or none, whatever the method's usual error."]}, "run_times": {"this_property": ["Our DFT code, r²SCAN+rVV10 single point with Bader charges (8 atoms, 200 k-points): 49 s on 4 vCPUs (Intel Xeon)."]}}